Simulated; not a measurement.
{"formula": "Fe3Sn7", "space_group": "Im-3m", "property": "magnetic moments under pressure", "method": {"name": "r²SCAN, from cells of slightly less and more volume with the shape and atoms relaxed, at 0 K", "program": "dft", "known_error": "In our tests of r²SCAN on three strongly magnetic metals, the net moment's fall with pressure was within 12% of the measured one in two of them, but three times too small in YFe₂, and in 29 crystals whose d ln m/d ln V was 1 or more, another meta-GGA found no magnetic order in half, and typically differed by a factor of two in the rest."}, "notes": ["The values leave out spin–orbit coupling.", "The remaining notes are on the crystal's structure and ground state.", "r²SCAN puts the magnetic metals Cr, Fe and Co too low in energy beside many of their compounds, so one that has been made can seem unstable, most of all where that element is among its competing phases. r²SCAN puts grey tin, the reference for Sn, about 0.1 eV per atom too far below white tin, the metal (against the real difference in Mehl et al., arXiv:2010.07168). So a metal's formation energy can be about 0.1 eV too high for each Sn atom, as our fit to measured intermetallics also finds, with a wide scatter. That changes its energy above the hull only where elemental Sn is a competing phase.", "A non-collinear magnetic order, of which none was calculated, may be lower.", "r²SCAN can give a metal moments that are too large, or that the real one lacks, and can choose the wrong order."], "caution": "The crystal's structure or ground state is in some doubt; see the notes after the results.", "values": {"log_moment_slope_with_log_volume": 1.42, "hydrostatic_bulk_modulus_GPa": 59.5}, "structure": {"cell": {"a": 9.434}, "sites": [["Fe", "12e", 0.363, 0, 0], ["Sn", "12d", 0.25, 0, 0.5], ["Sn", "16f", 0.1623, 0.1623, 0.1623]], "relaxed_in": "r²SCAN", "starting_structure": "a calculated one from the Alexandria database"}, "ground_state": {"method": "r²SCAN", "program": "dft", "energy_above_hull_meV_per_atom": 228, "magnetic_order": "antiferromagnetic"}, "notes_on_the_results": {"notes": ["With 2% less and more volume (steps of 0.02 in ln V), and the shape and atoms relaxed, in the same magnetic order, the pressure changes by +1.24 and −1.15 GPa, which is a bulk modulus of 59.5 GPa.", "The integral of the spin density's size, which is 0.88 μB per atom, changes by −3.01% when squeezed and by +2.65% when stretched, so d ln m/d ln V is 1.42.", "The remaining notes are on the crystal's structure and ground state.", "In its magnetic order, a distortion strains the crystal by up to 0.3% and shifts atoms by up to 0.02 Å, which is averaged out in the structure that is given."]}, "run_times": {"this_property": ["r²SCAN relaxation in a fixed cell, 5 runs (40 atoms, 108 k-points, spin-polarised): from 1.9 min (3 steps) to 4.5 min (5 steps) on 16 vCPUs (AMD EPYC), summing to 15 min."]}}